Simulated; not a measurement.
{"property": "capture of carriers at a defect's level", "host": "monoclinic HfO₂", "formula": "HfO2", "space_group": "P2_1/c", "defect": "Ca on a site of Hf next to W on a site of Hf", "symbol": "Ca_Hf–W_Hf", "level": "(+3/+2)", "series": ["Capture at the levels of Ca_Hf–W_Hf in monoclinic HfO₂", "Capture at the (+3/+2) level of Ca_Hf in monoclinic HfO₂, alone and with a neighbouring defect", "Capture at the (+3/+2) level of W_Hf in monoclinic HfO₂, alone and with a neighbouring defect"], "method": "Every value is calculated by DFT, and not measured, in our plane-wave PAW DFT code. Each is under its method's name: the screened hybrid HSE06; DD-r²SCAN, which is r²SCAN with a share of 1/ε∞ = 0.22 of unscreened exact exchange; the middle-range hybrid HISS; or plain r²SCAN, whose gap is too narrow. The cell has 144 sites, on r²SCAN's lattice, with one mean-value k-point and smooth cutoffs centred on 510 eV (HSE06 and HISS) and 540 eV (DD-r²SCAN and r²SCAN). Each charge's start came from a search of many sites, shapes and spins in r²SCAN and HSE06, on an earlier build. HSE06 relaxed those starts. To find two states that a downhill path joins, one charge's structure is then given the other charge and relaxed. Each method relaxed both states at those spins, and followed each along the line through the minima, with closed shells kept unpolarised. Lower electronic states were searched for at both minima's structures, and not at the other points. The points take a looser SCF tolerance than the default, which moved a test's energy by under 0.2 meV. Where the carrier leaves its orbital on the defect, the difference of the two curves is extended as a straight line. Levels have Kumagai and Oba's correction (Phys. Rev. B 89, 195205), and count from that method's own band edges. The ions beyond the cell are added, as a second vibration that a point charge displaces, to the relaxation energies, Huang–Rhys factors, light, barriers and cross-sections. Cross-sections follow Alkauskas, Yan and Van de Walle (Phys. Rev. B 90, 075202), on each method's anharmonic curves. All take HSE06's electron–phonon coupling with the bands within 26 meV of the edge, uncorrected for the cell's charge, and a point charge's Sommerfeld factor at HSE06's harmonic mean mass. That analysis is by our own code. There is no spin–orbit coupling, dispersion term, vibrational entropy or narrowing of the gap by vibrations.", "lab_check": {"result": "This kind missed most of the marks that were set before it was compared with measurements. Only its levels passed. The figures are HSE06's, mostly for Si, Ge and GaN, and no gate oxide or silicon nitride was checked.", "levels": "Passed in HSE06 and DD-r²SCAN, and missed in the other two. 55 of 57 were found, and missed by 0.13 eV on average (10% of the gap), and by up to 0.67. DD-r²SCAN's missed by 0.13, HISS's by 0.18 and r²SCAN's by 0.28. Differences within a host missed by 0.14 eV, which is 90% of their mean size, though those over 0.2 eV had the right sign in 93% of pairs. The only three in oxides (Ga₂O₃ and ZnO) were all about 0.4 eV too shallow (34 to 71% of their depth). HSE06's gaps of GaN and AlN are 8% too narrow, and the other hybrids' 5 to 16% too wide. Oxides' gaps may be further off.", "relaxation_energies": "Missed. 20 were too large by 0.17 eV on average (53% of the measured mean), as an offset and not a factor, and the other hybrids' were larger still. In GaN about 0.07 eV of that comes from how the measured ones are defined. Changes within a host were good to 28%, and those over 0.1 eV had the right sign in 96% of pairs. Ten phonon energies were 37% too low, largely as they leave out the ions beyond the cell.", "light": "Missed. All 16 energies were too low, by 0.45 eV on average (17%; DD-r²SCAN's missed by 12% and HISS's by 11%) and by up to 1.3 in ZnO, though changes over 0.2 eV within a host all had the right sign. Ten widths in GaN were within 11% on average, but their order was unreliable.", "cross_sections": "Missed badly. 30 of 44 got a value. The 16 that release under three times their relaxation energy were off by a median factor of 10, and by up to 10⁵. The other 14 were off by a median factor of about 6,000, and by up to 10¹⁰ or more, nearly all too low, as were all 7 at attractive centres.", "barriers": "Missed. The cross-sections' own had a value for only 11, which missed by 0.02 eV on average, or as much as their size. Of the 16 classical barriers on the curves, 8 were under 0.1 eV, and the rest were 0.12 to 2.3 eV. So a high barrier or a small cross-section here doesn't show that the real capture is slow."}, "known_error": "A random sample, of 69 levels of 25 defects, was repeated in HSE06 in a cell about twice as large, at one k-point. In gaps over 2 eV the levels moved by 0.3% of the gap on average, the relaxation energies by 1.5% of their mean and the barriers by 5% of theirs. In narrower gaps those were 1.3%, 7% and 27%, the last mostly in a few cases. Cross-sections typically moved under twofold, but at worst by over 10⁵ (in Ge). By the later, fuller set of those repeats, about one in nine distances between the minima, and one in seven Huang–Rhys factors, moved by 10% or more. Searching 26 crossings in all coordinates changed their barriers by about 20% of their mean, and lowered 5 by over 0.1 eV. In a small cell, VASP's HSE06 repeated 172 sums of the two relaxation energies to 0.3% of their mean in the wider gaps, and to 0.5% in the narrower. In one more it ended in another electronic state, and was 55% higher. A barrier that rests on an extended curve is rough. Searching 61 defects again, with three times the random moves, found a lower state at 7 of their 183 stable charges (4%).", "definitions": "Q is the mass-weighted distance along the straight line from the higher charge's minimum (x = 0) to the lower's (x = 1). A charge's relaxation energy is its energy at the other's structure above its own minimum. Its phonon energy is from the cell's curvature along Q about that minimum, and its Huang–Rhys factor counts the phonons in its relaxation. A barrier on the curves is the least classical energy at which the two states meet, with the carrier at its band's edge. Tunnelling or a crossing off the line can make a real activation energy far lower, and a repulsive centre's field adds to it. Marcus's is (released − λ)²/4λ, for the mean relaxation energy λ, where the two are within twofold. A capture is inverted if it releases more than the final charge's relaxation energy. Light's energies are vertical ones, between the level and that band's edge. They're given where they lie in the gap and both charges keep the carrier on the defect, and don't show that it glows. A width is at half height, for a Gaussian. It takes one vibration along the line for all those in the cell, and so is narrower than they would give wherever soft and stiff ones both take part. A cross-section is for direct capture by many phonons alone, into one final structure, and is the coefficient over √(3kT/m), with the density-of-states mass. It leaves out capture through excited or hydrogen-like states, other vibrations, Auger capture and light, so a real one can be far larger. The carrier is taken to be in its band, though many oxides trap holes by themselves. A host's atom between the sites, with an empty site beside it, has sometimes just swung aside by about 1 Å, with its bonds whole. A small v is a vacancy.", "notes_with_values_in_HSE06_unless_they_name_another_method": ["In this host HSE06 traps a hole with no defect, about 0.11 eV from its band's edge. So a defect binds one only by as much as its level is deeper than that.", "Some of these results are doubtful; see the notes after them."], "band_gap_eV": {"HSE06": 5.72, "DD-r²SCAN": 6.58, "HISS": 6.58, "r²SCAN": 4.59}, "level_above_valence_band_eV": {"HSE06": 0.23, "DD-r²SCAN": 0.73, "HISS": 0.77, "r²SCAN": -0.31}, "distance_between_the_minima_u½Å": {"HSE06": 2.77, "DD-r²SCAN": 2.91, "HISS": 3.0, "r²SCAN": 1.39}, "longest_move_of_an_atom_Å": {"HSE06": 0.15, "DD-r²SCAN": 0.14, "HISS": 0.14, "r²SCAN": 0.08}, "part_of_each_relaxation_energy_from_ions_beyond_the_cell_eV": 0.28, "states": [{"charge": 3, "net_spin_μB": 1, "structure_in_HSE06": "One Ca lies on a 7-fold site of Hf, with 7 O at 2.22 to 2.37 Å. One W lies on a 7-fold site of Hf, with 7 O at 1.80 to 2.18 Å. Those two atoms are 3.42 Å apart. Of the host's other atoms, these have drawn together: O–O from 2.79 to 1.45 Å. Of the host's other atoms, these have drawn apart: O–Hf from 2.14 to 3.03 Å.", "relaxation_is_a_rough_one_from_an_extended_curve_in": "HSE06, DD-r²SCAN, HISS and r²SCAN", "relaxation_energy_eV": {"HSE06": 0.93, "DD-r²SCAN": 1.16, "HISS": 1.38, "r²SCAN": 0.48}, "phonon_energy_meV": {"HSE06": 30, "DD-r²SCAN": 31, "HISS": 32, "r²SCAN": 22}, "Huang_Rhys_factor": {"HSE06": 25.0, "DD-r²SCAN": 32.0, "HISS": 38.0, "r²SCAN": 12.0}}, {"charge": 2, "net_spin_μB": 0, "structure_in_HSE06": "One Ca lies on a 7-fold site of Hf, with 7 O at 2.18 to 2.38 Å. One W lies on a 7-fold site of Hf, with 7 O at 1.80 to 2.20 Å. Those two atoms are 3.46 Å apart. Of the host's other atoms, these have drawn together: O–O from 2.79 to 1.45 Å. Of the host's other atoms, these have drawn apart: O–Hf from 2.14 to 3.06 Å.", "relaxation_energy_eV": {"HSE06": 1.33, "DD-r²SCAN": 1.42, "HISS": 1.51, "r²SCAN": 0.57}, "phonon_energy_meV": {"HSE06": 35, "DD-r²SCAN": 35, "HISS": 36, "r²SCAN": 35}, "Huang_Rhys_factor": {"HSE06": 33.0, "DD-r²SCAN": 36.0, "HISS": 38.0, "r²SCAN": 11.0}}], "electron_capture": {"reaction": "Ca_Hf–W_Hf(+3) + e⁻ → Ca_Hf–W_Hf(+2)", "centre": "attractive", "energy_released_eV": {"HSE06": 5.49, "DD-r²SCAN": 5.85, "HISS": 5.8, "r²SCAN": 4.89}, "barrier_rests_on_an_extended_curve_in": "r²SCAN", "barrier_on_the_curves_eV": {"HSE06": "over 2.5", "DD-r²SCAN": "over 2.5", "HISS": "over 2.5", "r²SCAN": "over 2.5"}, "Marcus's_barrier_eV": {"HSE06": "over 2.5", "DD-r²SCAN": "over 2.5", "HISS": "over 2.5", "r²SCAN": "over 2.5"}, "emitted_light_eV": {"HSE06": 4.16, "DD-r²SCAN": 4.43, "HISS": 4.29, "r²SCAN": 4.33}, "its_width_at_0_K_eV": {"HSE06": 0.58, "DD-r²SCAN": 0.58, "HISS": 0.59, "r²SCAN": 0.46}, "doubts_on_the_cross_section": "In HSE06 the capture releases over three times its relaxation energy, where one vibration gives far too little, and other routes usually take over. An attractive centre often captures much faster through its hydrogen-like states.", "direct_multiphonon_cross_section_at_300_K_cm²": {"HSE06": "under 1e-24", "DD-r²SCAN": "under 1e-24", "HISS": "under 1e-24", "r²SCAN": "under 1e-24"}, "in_HSE06": {"coupling_eV_per_u½Å": 0.017, "coupling_taken_at": "Ca_Hf–W_Hf(+3)", "Sommerfeld_factor_at_300_K": 31.0}}, "hole_capture": {"reaction": "Ca_Hf–W_Hf(+2) + h⁺ → Ca_Hf–W_Hf(+3)", "centre": "repulsive", "energy_released_eV": {"HSE06": 0.23, "DD-r²SCAN": 0.73, "HISS": 0.77, "r²SCAN": -0.31}, "barrier_rests_on_an_extended_curve_in": "DD-r²SCAN, HISS and r²SCAN", "barrier_on_the_curves_eV": {"DD-r²SCAN": 0.05, "HISS": 0.07}, "Marcus's_barrier_eV": {"HSE06": 0.18, "DD-r²SCAN": 0.06, "HISS": 0.08, "r²SCAN": 0.33}, "absorbed_light_that_frees_the_carrier_eV": {"HSE06": 1.56, "DD-r²SCAN": 2.15, "HISS": 2.29, "r²SCAN": 0.26}, "doubts_on_the_cross_section": "A point charge overstates the repulsion of so heavy or weakly screened a carrier.", "direct_multiphonon_cross_section_at_300_K_cm²": {"HSE06": 1.1e-21, "DD-r²SCAN": 1.2e-19, "HISS": 4.4e-20, "r²SCAN": "under 1e-24"}, "its_range_among_the_hybrids_in_decades": 2.0, "in_HSE06": {"coupling_eV_per_u½Å": 0.058, "coupling_taken_at": "Ca_Hf–W_Hf(+3)", "Sommerfeld_factor_at_300_K": 6.9e-06, "coefficient_at_300_K_cm³_per_s": 7.2e-15, "cross_section_cm²": {"150 K": 1.2e-24, "450 K": 2.7e-20}, "its_activation_energy_near_300_K_eV": 0.23}}, "agreement_between_methods": {"the_level_lies": {"in the gap's lower half": "HSE06, DD-r²SCAN and HISS", "outside the gap": "r²SCAN"}, "the_lower_barrier_on_the_curves_is": {"the hole's": "HSE06, DD-r²SCAN, HISS and r²SCAN"}, "the_electron's_capture_is": {"inverted": "HSE06, DD-r²SCAN, HISS and r²SCAN"}, "the_hole's_capture_is": {"not inverted": "HSE06, DD-r²SCAN, HISS and r²SCAN"}, "range_of_λ_among_the_hybrids_as_percent_of_its_mean": 25}, "atoms_in_HSE06": {"orbital_that_takes_the_carrier": "By Löwdin's projections at x = 0.5 and one k-point, which can make like atoms differ, it has 56% on O9 (mostly p), 12% on O13 (mostly p) and 5% on O14 (mostly p), and 6% on the half of the atoms that is furthest from the defect.", "bonds_and_near_distances_that_change_most_Å_from_+3_to_+2": ["Hf2–O9 2.145 → 1.968", "Hf2–O17 2.148 → 2.289", "Hf1–O9 2.142 → 2.020", "Hf3–O13 2.236 → 2.136", "Hf1–O15 2.081 → 2.154", "O6–Ca1 2.308 → 2.373"], "columns": "atom | place at x = 0, in Å from the defect's middle | move to x = 1, in Å | moments at x = 0 and 1, in μB | Bader charges likewise", "nearest_atoms": ["Ca1 | 0.15 -1.08 -1.31 | 0.10 -0.06 -0.01 | 0.01 0.00 | 1.60 1.61", "W1 | -0.15 1.08 1.31 | 0.01 -0.01 -0.01 | 0.00 0.00 | 3.23 3.22", "O1 | 1.02 -0.13 0.67 | 0.01 -0.01 0.00 | 0.00 0.00 | -1.15 -1.15", "O2 | 1.39 2.22 1.62 | 0.00 -0.01 0.00 | 0.00 0.00 | -1.26 -1.26", "O3 | -0.69 2.52 0.03 | 0.00 -0.01 0.00 | 0.00 0.00 | -1.32 -1.32", "O4 | -1.60 0.04 2.26 | 0.00 0.00 -0.01 | 0.00 0.00 | -1.31 -1.31", "O5 | 0.55 0.50 3.12 | 0.00 -0.01 0.00 | 0.00 0.00 | -1.28 -1.29", "O6 | -1.34 0.22 -0.12 | 0.02 -0.02 -0.01 | 0.00 0.00 | -1.32 -1.33", "O7 | -1.18 2.59 2.51 | 0.00 0.00 0.00 | 0.00 0.00 | -1.37 -1.37", "O8 | -0.45 -2.61 -2.81 | 0.00 -0.01 -0.01 | 0.00 0.00 | -1.39 -1.40", "O9 | 1.97 -2.26 -0.83 | 0.13 0.05 -0.04 | 0.73 0.00 | -0.87 -1.34", "O10 | -0.91 -2.67 -0.05 | 0.01 -0.01 0.00 | 0.00 0.00 | -1.38 -1.39", "O11 | 1.80 0.07 -2.44 | -0.02 0.08 0.00 | 0.02 0.00 | -0.73 -0.73", "O12 | -0.90 0.12 -2.99 | 0.01 -0.01 0.00 | 0.00 0.00 | -1.40 -1.40", "Hf1 | 2.85 -1.46 0.95 | -0.04 -0.06 -0.06 | 0.00 0.00 | 2.77 2.77", "O13 | 1.53 -2.89 1.55 | -0.02 0.00 0.12 | 0.12 0.00 | -1.29 -1.36", "O14 | 2.45 -2.96 -3.54 | 0.01 -0.04 -0.07 | 0.04 0.00 | -1.34 -1.35", "O15 | 3.40 0.02 2.31 | 0.00 -0.02 -0.01 | 0.00 0.00 | -1.40 -1.41", "O16 | 1.47 -4.72 -2.00 | -0.02 -0.01 -0.03 | 0.02 0.00 | -1.34 -1.36", "Hf2 | 3.23 -3.73 -1.75 | -0.07 0.09 0.04 | 0.01 0.00 | 2.78 2.76", "Hf3 | 2.33 -3.64 3.50 | -0.01 0.01 0.01 | 0.01 0.00 | 2.79 2.78", "O17 | 4.29 -5.19 -2.92 | 0.01 -0.01 -0.01 | 0.00 0.00 | -1.40 -1.41"]}, "curves_in_HSE06": {"columns": "x | Q in u½Å | the cell's energy in eV above its own minimum, of Ca_Hf–W_Hf(+3) | of Ca_Hf–W_Hf(+2). Brackets mark a point that the curve leaves out, as one charge's electrons are changing their state there or before it, and a dash one that wasn't obtained.", "points": ["-1.73 | -4.80 | 2.603 | 6.900", "-1.28 | -3.53 | 1.402 | 4.954", "-0.84 | -2.33 | 0.604 | 3.336", "-0.42 | -1.17 | 0.151 | 2.054", "0.00 | 0.00 | 0.000 | 1.044", "0.25 | 0.69 | 0.050 | 0.599", "0.50 | 1.38 | 0.189 | 0.271", "0.75 | 2.08 | 0.381 | 0.069", "1.00 | 2.77 | (0.530) | 0.000", "1.36 | 3.76 | (0.696) | 0.149", "1.71 | 4.74 | (1.134) | 0.612", "2.07 | 5.72 | – | 1.412", "2.43 | 6.72 | – | 2.613"]}, "host_crystal": {"primitive_cell_Å": ["5.1136 0.0000 -0.0068", "0.0000 5.1816 0.0000", "-0.8647 0.0000 5.2237"], "supercell_matrix": [[-1, 2, -1], [1, 2, 1], [2, -1, -1]], "nearest_image_Å": 12.4, "means_over_directions_in_r²SCAN": {"optical_permittivity": 4.55, "static_permittivity": 17.6, "mean_longitudinal_optical_phonon_meV": 83}, "masses_of_one_band_and_valley_in_HSE06": {"electron": {"density_of_states": 1.6, "harmonic_mean": 1.3}, "hole": {"density_of_states": 3.1, "harmonic_mean": 2.7}}}, "notes_on_the_results": {"notes_with_values_in_HSE06_unless_they_name_another_method": ["In r²SCAN the level lies outside the gap, so one of the two charges would give up its carrier to a band.", "With no defect, this host traps two holes in HSE06 as an O–O bond, and this level is little deeper than that, if at all. "]}, "run_times": ["HSE06 relaxation and search for lower electronic states in our DFT code, 3 runs (144 atoms): 29 to 48 s each on one H100.", "HSE06 in our DFT code: both charges' relaxations, the points of both curves, and the searches for lower electronic states (144 atoms): 242 s on one H100.", "HSE06 relaxation of the perfect supercell, and band edges in the primitive cell, in our DFT code (144 atoms): 19 s on one H200.", "HSE06 electron–phonon couplings with the band edges in our DFT code (144 atoms): 125 s on one H100.", "DD-r²SCAN in our DFT code: both charges' relaxations, the points of both curves, and the searches for lower electronic states (144 atoms): 296 s on one H100.", "DD-r²SCAN relaxation of the perfect supercell, and band edges in the primitive cell, in our DFT code (144 atoms): 17 s on one H200.", "HISS in our DFT code: both charges' relaxations, the points of both curves, and the searches for lower electronic states (144 atoms): 323 s on one H100.", "HISS relaxation of the perfect supercell, and band edges in the primitive cell, in our DFT code (144 atoms): 49 s on one H200.", "r²SCAN in our DFT code: both charges' relaxations, the points of both curves, and the searches for lower electronic states (144 atoms): 1,481 s on 32 vCPUs (Intel Xeon Platinum 8488C).", "r²SCAN relaxation of the perfect supercell, and band edges in the primitive cell, in our DFT code (144 atoms): 20 s on 32 vCPUs (AMD EPYC)."]}